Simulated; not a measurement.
{"formula": "RbLiMg(BH4)4", "space_group": "Aea2", "property": "orbital make-up of the electronic states", "method": {"name": "r²SCAN, with Löwdin's projections of the states", "program": "our DFT code", "known_error": "In our tests on 61 crystals, our DFT code and VASP agreed within 0.05 eV on a centre and 1 point on a share nine times in ten, but another choice of orbitals often changes a share by 10 to 60% of itself, and typically moves a centre by 0.1 eV, or by 0.3 for an early metal's d and 0.7 for a metal's p."}, "notes": ["Our DFT code projects the states on free atoms' orbitals, made orthogonal by Löwdin's method, and our own script averages over energy, so counts and shares are approximate.", "A shell's centre is the mean energy of the middle 80% of its filled states, over all its element's atoms, and its marks are the means around their 10% and 90% points. Its count includes its share of the bonds, so a formally empty shell has one too.", "Energies are from the valence-band top, and states are counted down to −12 eV, or −17 for Rb 4p and B 2p. A shell may have gaps between its marks, so its centre is a mean and needn't be a level. Weight in a distant band can pull a mark far out, and the centre too.", "The shares of the highest filled and the lowest empty state are means over any states that are degenerate with them. Those within 0.3 eV can differ, since a flatter band nearby can outweigh that state.", "These states are calculated without spin–orbit coupling, which would split Rb 4p.", "The remaining notes are on the crystal's structure and ground state.", "The gap in r²SCAN is typically 20 to 30% too narrow, by our tests."], "caution": "Some of these results are doubtful; see the notes after them.", "structure": {"cell": {"a": 8.125, "b": 9.374, "c": 12.339}, "sites": [["Rb", "4a", 0, 0, -0.0001], ["Li", "4a", 0, 0, 0.3568], ["Mg", "4a", 0, 0, 0.6415], ["B", "8b", 0.1065, 0.1669, 0.5054], ["B", "8b", 0.2444, 0.4976, 0.2531], ["H", "8b", 0.019, 0.1971, 0.5837], ["H", "8b", 0.0249, 0.1888, 0.4244], ["H", "8b", 0.1309, 0.0822, 0.768], ["H", "8b", 0.137, 0.0679, 0.2258], ["H", "8b", 0.1481, 0.0411, 0.5084], ["H", "8b", 0.2148, 0.4099, 0.1817], ["H", "8b", 0.2281, 0.2402, 0.5085], ["H", "8b", 0.2347, 0.4293, 0.8354]], "relaxed_in": "r²SCAN", "starting_structure": "a calculated one from the Alexandria database"}, "values": {"filled_shells": {"Rb 4p": {"electrons_per_atom": 6.0, "centre_eV": -8.17, "lower_mark_eV": -8.3, "upper_mark_eV": -7.6}, "B 2p": {"electrons_per_atom": 2.9, "centre_eV": -0.97, "lower_mark_eV": -2.0, "upper_mark_eV": -0.2}, "H 1s": {"electrons_per_atom": 1.0, "centre_eV": -2.18, "lower_mark_eV": -6.5, "upper_mark_eV": -0.3}}, "shares_within_0.3_eV_of_the_valence_band_top_percent": {"H 1s": 50, "B 2p": 49, "the rest": 1}, "shares_within_0.3_eV_of_the_conduction_band_bottom_percent": {"B 2p": 29, "H 1s": 28, "the rest": 43}, "shares_of_the_highest_filled_state_percent": {"B 2p": 50, "H 1s": 49, "the rest": 1}, "shares_of_the_lowest_empty_state_percent": {"B 2p": 31, "H 1s": 29, "the rest": 40}}, "ground_state": {"method": "r²SCAN", "program": "our DFT code", "energy_above_hull_meV_per_atom": 0, "magnetic_order": "none"}, "notes_on_the_results": {"notes": ["The highest energy at which Rb 4p holds most of the states is −8.10 eV, and the next band begins 0.70 eV above that.", "The rest of the states lies in shells that aren't named, such as most elements' outer s, or in no orbital, as between the atoms. At the conduction-band bottom it is so large that the named shells are a poor description. Most metals' empty p shells aren't projected on, so their neighbours' counts and shares take in part of that weight."]}, "run_times": {"this_property": ["Our DFT code, r²SCAN single point with density of states (46 atoms, 48 k-points, 448-point k-mesh for the density of states): 94 s on 16 vCPUs (Intel Xeon)."]}}